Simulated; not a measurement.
{"formula": "MgGa2O4", "space_group": "Cm", "property": "effective masses", "method": {"name": "r²SCAN without spin–orbit coupling or phonons, as the bare bands' conductivity masses, averaged over each edge's carriers at 300 K", "program": "The DFT code and BoltzTraP2 26.3.1", "known_error": "We have no test on bands as narrow as its holes', whose masses depend strongly on the functional, and whose real carriers often hop as small polarons, while in our tests the electrons' masses of 12 semiconductors were 8% off HSE06's."}, "notes": ["A carrier's mass is the harmonic mean over directions.", "The distance to the next band is the least at one k-point, among the states within 0.1 eV of the edge.", "Values are capped at 50 mₑ. A heavier mass is only rough, and the interpolation's noise can make it far too light.", "The remaining notes are on the crystal's structure and ground state.", "The gap in r²SCAN is typically 20 to 30% too narrow, by our tests."], "caution": "The crystal's structure or ground state is in some doubt; see the notes after the results.", "values": {"electron_mass_mₑ": 0.3, "electron_masses_by_direction_mₑ": {"at 9° from a": 0.29, "along b": 0.3, "at 9° from the normal to the ab plane": 0.32}, "electron_density_of_states_mass_mₑ": 0.3, "effective_density_of_conduction_states_at_300_K_per_cm3": 4.1e+18, "conduction_bottom_at": "Γ", "distance_to_the_next_conduction_band_eV": 0.61, "hole_mass_mₑ": 6.2, "hole_masses_by_direction_mₑ": {"along a": 3.0, "along b": 7.3, "normal to the ab plane": "over 50"}, "hole_density_of_states_mass_mₑ": 10, "effective_density_of_valence_states_at_300_K_per_cm3": 8.1e+20, "valence_top_at": "Γ", "distance_to_the_next_valence_band_eV": 0.01}, "structure": {"cell": {"a": 10.126, "b": 5.892, "c": 19.389, "beta": 99.95}, "sites": [["Mg", "2a", 0, 0, 0], ["Mg", "2a", 0.0271, 0, 0.5907], ["Mg", "2a", 0.1508, 0, 0.4664], ["Mg", "2a", 0.2497, 0, 0.7463], ["Mg", "2a", 0.2758, 0, 0.3418], ["Mg", "2a", 0.4001, 0, 0.2169], ["Mg", "2a", 0.5268, 0, 0.0931], ["Mg", "2a", 0.7783, 0, 0.8422], ["Ga", "2a", 0.0495, 0, 0.1835], ["Ga", "2a", 0.3009, 0, 0.9371], ["Ga", "2a", 0.5017, 0, 0.4983], ["Ga", "2a", 0.5516, 0, 0.6868], ["Ga", "2a", 0.6517, 0, 0.9706], ["Ga", "2a", 0.7518, 0, 0.2516], ["Ga", "2a", 0.8002, 0, 0.433], ["Ga", "2a", 0.9022, 0, 0.7199], ["Ga", "4b", 0.0238, 0.244, 0.8421], ["Ga", "4b", 0.0258, 0.2501, 0.3416], ["Ga", "4b", 0.2751, 0.2472, 0.5904], ["Ga", "4b", 0.2747, 0.2528, 0.093], ["O", "2a", 0.0791, 0, 0.7817], ["O", "2a", 0.0852, 0, 0.2834], ["O", "2a", 0.2159, 0, 0.1511], ["O", "2a", 0.2174, 0, 0.6434], ["O", "2a", 0.3359, 0, 0.0346], ["O", "2a", 0.3372, 0, 0.5315], ["O", "2a", 0.4664, 0, 0.3998], ["O", "2a", 0.4697, 0, 0.9034], ["O", "2a", 0.5843, 0, 0.2834], ["O", "2a", 0.586, 0, 0.7851], ["O", "2a", 0.7162, 0, 0.1538], ["O", "2a", 0.7208, 0, 0.6533], ["O", "2a", 0.8268, 0, 0.0335], ["O", "2a", 0.8352, 0, 0.5338], ["O", "2a", 0.9672, 0, 0.4013], ["O", "2a", 0.9674, 0, 0.8978], ["O", "4b", 0.0969, 0.2435, 0.5315], ["O", "4b", 0.102, 0.2707, 0.0325], ["O", "4b", 0.204, 0.2414, 0.4015], ["O", "4b", 0.2045, 0.2635, 0.904], ["O", "4b", 0.348, 0.2409, 0.2832], ["O", "4b", 0.351, 0.2681, 0.7807], ["O", "4b", 0.4534, 0.2419, 0.1516], ["O", "4b", 0.4552, 0.2638, 0.6536]], "relaxed_in": "r²SCAN", "starting_structure": "a calculated one from the Materials Project"}, "ground_state": {"method": "r²SCAN", "program": "dft", "energy_above_hull_meV_per_atom": 17, "magnetic_order": "none"}, "notes_on_the_results": {"notes": ["Holes, whose edge lies at Γ: 3.01 mₑ along a, 7.31 along b and 93 normal to the ab plane, with a harmonic mean of 6.25. Their density-of-states mass, with all bands and valleys, is 10.1 mₑ. At the edge's own wavevector, the next band lies 0.05 eV lower. Among the states within 0.1 eV of the edge, that vertical distance falls to about 0.01 eV.", "The remaining notes are on the crystal's structure and ground state.", "The crystal lies 17 meV per atom above another structure of this formula, one from OQMD in space group P4_122."]}, "run_times": {"this_property": ["r²SCAN single point with band energies, 6 runs (56 atoms, 16 k-points): from 25 s (bands at 32 k-points) to 8.5 min (bands at 320 k-points) on 16 vCPUs, summing to 21 min.", "BoltzTraP2, band interpolation and Boltzmann transport (56 atoms, 22 bands, 510 irreducible k-points): 41 s on 4 vCPUs (AMD EPYC).", "Together these used 5.8 vCPU-hours."]}}